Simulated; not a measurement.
{"formula": "Nd2Co2SiC", "space_group": "Immm", "property": "orbital make-up of the electronic states", "method": {"name": "r²SCAN, with Löwdin's projections of the states", "program": "our DFT code", "known_error": "In our tests on 61 crystals, our DFT code and VASP agreed within 0.05 eV on a centre and 1 point on a share nine times in ten, but another choice of orbitals often changes a share by 10 to 60% of itself, and typically moves a centre by 0.1 eV, or by 0.3 for an early metal's d and 0.7 for a metal's p."}, "notes": ["Our DFT code projects the states on free atoms' orbitals, made orthogonal by Löwdin's method, and our own script averages over energy, so counts and shares are approximate.", "A shell's centre is the mean energy of the middle 80% of its filled states, over all its element's atoms, and its marks are the means around their 10% and 90% points. Its count includes its share of the bonds, so a formally empty shell has one too.", "Energies are from the Fermi level, and states are counted down to −12 eV, or −17 for Nd 5d, Si 3p and C 2p. A shell may have gaps between its marks, so its centre is a mean and needn't be a level. Weight in a distant band can pull a mark far out, and the centre too.", "Densities of states are of both spins, and are converged to about 5%, except beside narrow peaks and in dips. Those at the Fermi level are averaged over about 0.1 eV, so beside a steep edge they take in its tail.", "The rest of the states lies in shells that aren't named, such as most elements' outer s, or in no orbital, as between the atoms. Most metals' empty p shells aren't projected on, so their neighbours' counts and shares take in part of that weight.", "The d shell of Nd is wide enough to take in part of the neighbours' states, so its weight in the filled states and at the Fermi level can be too high.", "The remaining notes are on the crystal's structure and ground state.", "Nd is calculated as trivalent, with its 4f electrons held in the core, so their moment and levels are left out. Its PAW file is pslibrary's, regenerated with an added f projector that was set by agreement with VASP.", "r²SCAN can give a metal moments that are too large, or that the real one lacks, and can choose the wrong order."], "values": {"filled_shells": {"Nd 5d": {"electrons_per_atom": 2.1, "centre_eV": -2.47, "lower_mark_eV": null, "upper_mark_eV": -0.5}, "Co 3d": {"electrons_per_atom": 7.9, "centre_eV": -2.18, "lower_mark_eV": -4.2, "upper_mark_eV": -0.9}, "Si 3p": {"electrons_per_atom": 3.1, "centre_eV": -3.12, "lower_mark_eV": -4.8, "upper_mark_eV": -1.1}, "C 2p": {"electrons_per_atom": 3.3, "centre_eV": -3.71, "lower_mark_eV": -5.1, "upper_mark_eV": -1.2}}, "states_at_the_fermi_level_per_eV_per_atom": 0.35, "mean_states_per_eV_per_atom_in_ranges_from_the_fermi_level": {"−1.5 to 0 eV": 0.81, "−0.3 to 0 eV": 0.5, "0 to 0.3 eV": 0.44, "0 to 1.5 eV": 0.71}, "shares_at_the_fermi_level_percent": {"Co 3d": 40, "Nd 5d": 34, "Si 3p": 10, "C 2p": 9, "the rest": 7}, "states_at_the_fermi_level_per_eV_per_atom_of_its_element": {"Nd 5d": 0.36, "Co 3d": 0.41, "Si 3p": 0.21, "C 2p": 0.18}}, "structure": {"cell": {"a": 3.895, "b": 6.057, "c": 9.023}, "sites": [["Nd", "4i", 0, 0, 0.3091], ["Co", "4g", 0, 0.2069, 0], ["Si", "2b", 0, 0.5, 0.5], ["C", "2d", 0.5, 0, 0.5]], "relaxed_in": "r²SCAN", "starting_structure": "a measured one from the Crystallography Open Database"}, "ground_state": {"method": "r²SCAN", "program": "our DFT code", "energy_above_hull_meV_per_atom": 0, "magnetic_order_without_4f_moments": "antiferromagnetic"}, "notes_on_the_results": {"notes": ["Part of Nd 5d lies far down, among the s bands, which pull its lower mark down to −7.2 eV, so that isn't given as a value.", "Within 1.5 eV of the Fermi level the density of states, per eV and atom and averaged over about 0.1 eV, is highest (1.58) at +0.45 eV. It stays above half of that from +0.28 to +0.72 eV. Within 1.5 eV of the Fermi level it is lowest (0.28) at −0.60 eV."]}, "run_times": {"this_property": ["Our DFT code, r²SCAN single point with density of states (12 atoms, 294 k-points, 1,690-point k-mesh for the density of states, spin-polarised): 2.6 min on 16 vCPUs (AMD EPYC)."]}}